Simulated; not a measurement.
{"formula": "CuC5O2N2H3Br", "space_group": "Pmc2_1", "property": "lattice thermal conductivity", "of": {"temperature_K": 300}, "method": {"name": "harmonic phonons by finite displacements in r²SCAN+rVV10", "program": "Our DFT code for the forces and phonopy 4.13 for the interpolation, with our own scripts for the force constants and sums", "known_error": "In our tests of r²SCAN, 11 of 136 crystals with a measured structure had an imaginary mode, and in 7 crystals whose lowest mode was at 20i to 73i cm⁻¹, VASP's lay within 9 cm⁻¹ of it."}, "notes": ["The electrons are smeared by 0.15 eV, which weakens any anomaly that comes from the Fermi surface.", "The k-points can move a metal's low modes far: in our tests a denser mesh raised one by half in one metal, and made a large imaginary one real in another.", "The spectrum is that of this magnetic state, and weak moments that the real metal lacks could hide an instability.", "Wavevectors q are in the reciprocal axes of the conventional cell.", "The remaining notes are on the crystal's structure and ground state.", "r²SCAN binds monovalent Cu in oxides too weakly against divalent Cu and the metal, by about 0.1 eV for each Cu atom in our test against measurement. So it makes Cu₂O unstable against CuO and Cu, though the real one is stable. r²SCAN binds monovalent Cu in halides too weakly against divalent Cu and the metal, by 0.3 to 0.5 eV for each Cu atom in our tests against measurement. So it makes the real CuCl, CuBr and CuI unstable, and halides with less Cu too stable.", "Without a U, r²SCAN+rVV10 can turn an insulating salt or complex with moments into a metal.", "r²SCAN+rVV10 can give a metal moments that are too large, or that the real one lacks, and can choose the wrong order."], "caution": "Some of these results are doubtful; see the notes after them.", "values": {"conductivity_W_per_m_K": null}, "structure": {"cell": {"a": 5.634, "b": 6.397, "c": 9.296}, "sites": [["Cu", "2a", 0, -0.0101, 0], ["C", "2b", 0.5, 0.0899, 0.0311], ["C", "2b", 0.5, 0.1224, 0.4627], ["C", "2b", 0.5, 0.4601, 0.1633], ["C", "4c", 0.2929, 0.3609, 0.1268], ["O", "4c", 0.2994, 0.2021, 0.4387], ["N", "4c", 0.2908, 0.1759, 0.0606], ["H", "2b", 0.5, 0.3911, 0.7184], ["H", "4c", 0.129, 0.4354, 0.1535], ["Br", "2a", 0, 0.1735, 0.7534]], "relaxed_in": "r²SCAN+rVV10", "starting_structure": "a measured one from the Crystallography Open Database"}, "ground_state": {"method": "r²SCAN+rVV10", "program": "our DFT code", "energy_above_hull_meV_per_atom": 249, "magnetic_order": "ferromagnetic", "kind_of_order_is_decided_in_this_method": false}, "notes_on_the_results": {"notes": ["No conductivity was calculated, since the Boltzmann equation needs every phonon to be real.", "The imaginary modes weren't calculated again with more k-points, although too few can make one where the bands are steep.", "There are imaginary modes at 8 of the 8 wavevectors that were calculated. The lowest calculated mode is 276i cm⁻¹ at q = (0, 1/2, 0). It has 53% of its kinetic energy on C and 38% on H. H moves furthest. So in r²SCAN the crystal would distort at 0 K, but that functional can invent such a mode in a magnetic metal. In our test it gave a stable ferromagnet (hcp Co) a mode of about 250i cm⁻¹ in two codes, where PBEsol has a real one at 266 cm⁻¹.", "The remaining notes are on the crystal's structure and ground state.", "Its cell's a ends 6% longer than in the measured structure from which it began, which is beyond the usual error.", "The magnetic order is undecided, since the lowest states are too close to rank with confidence.", "The ground state's Fermi level lies about 0.5 eV below a gap of about 1.0 eV, with 2 holes between them for every 28 atoms."]}, "run_times": {"this_property": ["Our DFT code, r²SCAN+rVV10 single point, 209 runs (spin-polarised): from 23 s (28 atoms, 128 k-points) to 5.2 min (56 atoms, 64 k-points) on 16 vCPUs, summing to 4.4 h.", "phonopy, phonon spectrum and thermal properties from given force constants (28 atoms): 2 s on 4 vCPUs (AMD EPYC).", "phonopy, phonon density of states from given force constants (28 atoms): 2 s on 4 vCPUs (AMD EPYC).", "Together these used 71 vCPU-hours."]}}